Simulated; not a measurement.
{"formula": "HgO2", "space_group": "Pbca", "property": "electric field gradients and quadrupole couplings", "method": {"name": "r²SCAN+rVV10", "program": "dft", "known_error": "These runs use's own PAW data, which differ from the ground state's."}, "notes": ["The gradients are for atoms at rest. Vzz is the tensor's principal value of largest size. A coupling is the size of eQVzz/h, for the isotope's tabulated quadrupole moment Q (Stone, IAEA, INDC(NDS)-0833, 2021).", "Spin–orbit coupling is left out, which can move the gradients at and beside Hg. In our tests it moved some heavy elements' by next to nothing, and Bi's in Bi₂Se₃ by over half.", "We haven't compared a gradient at Hg with measurement, so the known error doesn't cover it."], "caution": "The crystal's structure or ground state is in some doubt; see the notes after the results.", "values": {"sites": {"Hg": {"Vzz_1e21_V_per_m2": -42.3, "asymmetry": 0.2, "Vzz_axis": "towards a neighbouring O", "isotope": "201Hg", "quadrupole_coupling_size_MHz": 396, "highest_NQR_line_MHz": 199}, "O": {"Vzz_1e21_V_per_m2": 26.6, "asymmetry": 0.58, "isotope": "17O", "quadrupole_coupling_size_MHz": 16.5, "highest_NQR_line_MHz": 4.67}}}, "structure": {"cell": {"a": 4.818, "b": 6.053, "c": 5.975}, "sites": [["Hg", "4a", 0, 0, 0], ["O", "8c", 0.0853, 0.0735, 0.4308]], "relaxed_in": "r²SCAN+rVV10", "starting_structure": "a measured one from the Crystallography Open Database"}, "ground_state": {"method": "r²SCAN+rVV10", "program": "dft", "energy_above_hull_meV_per_atom": 302, "magnetic_order": "none"}, "notes_on_the_results": {"notes": ["The remaining notes are on the crystal's structure and ground state.", "At its size, the gap in r²SCAN+rVV10 is typically 20 to 40% too narrow, by our tests, and can be under half the real one."]}, "run_times": {"this_property": ["r²SCAN+rVV10 single point with electric field gradients (12 atoms, 240 k-points): 15 s on 4 vCPUs (Intel Xeon)."]}}